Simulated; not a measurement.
{"formula": "CaMnCoSi2", "space_group": "I-4m2", "property": "plasma frequency and Fermi velocity", "method": {"name": "r²SCAN", "program": "The DFT code and BoltzTraP2 26.3.1", "known_error": "In our tests on 28 metals, its plasma frequencies missed the measured ones by 13% in the median and were mostly too high, most of all in the magnets Fe and FeSn, at 1.7 and 2.6 times the measured."}, "notes": ["BoltzTraP2 interpolated the bands from 264 irreducible k-points. The sums over the Fermi surface are at 300 K, without spin–orbit coupling. The plasma frequency is Drude's, unscreened. All electrons are taken to have one mean free path λ, which isn't calculated. Correlations that make electrons heavier are left out.", "These are the figures of the magnetic order that is given, and can change much with that order.", "The remaining notes are on the crystal's structure and ground state.", "r²SCAN puts the magnetic metals Cr, Fe and Co too low in energy beside many of their compounds, so one that has been made can seem unstable, most of all where that element is among its competing phases.", "r²SCAN can give a metal moments that are too large, or that the real one lacks, and can choose the wrong order."], "values": {"plasma_frequency_eV": 3.29, "rms_fermi_velocity_1e5_m_per_s": 4.52, "resistivity_times_mean_free_path_1e-16_ohm_m2": 21.6, "lowest_plasma_frequency_eV": 3.21, "highest_plasma_frequency_eV": 3.44, "resistivity_times_mean_free_path_along_best_axis_1e-16_ohm_m2": 21.2, "resistivity_times_mean_free_path_along_worst_axis_1e-16_ohm_m2": 22.4, "spin_polarisation_of_current_percent": 48}, "structure": {"cell": {"a": 3.949, "c": 10.146}, "sites": [["Ca", "2a", 0, 0, 0], ["Mn", "2c", 0, 0.5, 0.25], ["Co", "2d", 0, 0.5, 0.75], ["Si", "4e", 0, 0, 0.3757]], "relaxed_in": "r²SCAN", "starting_structure": "a calculated one from the Alexandria database"}, "ground_state": {"method": "r²SCAN", "program": "dft", "energy_above_hull_meV_per_atom": 45, "magnetic_order": "ferrimagnetic"}, "notes_on_the_results": {"notes": ["The plasma frequency is 3.21 eV in the ab plane and 3.44 along c, with a root mean square of 3.29.", "The resistivity times λ is 21.2 × 10⁻¹⁶ Ω m² in the ab plane and 22.4 along c, with a harmonic mean of 21.6.", "The mean plasma frequency is 2.83 eV for the majority spin and 1.68 eV for the minority spin, which add in squares. In these sums the two spins have 0.17 and 0.15 states per eV and atom, with root-mean-square velocities of 5.27 and 3.43 × 10⁵ m/s. With one relaxation time, the current's spin polarisation is 48%, in favour of the majority spin."]}, "run_times": {"this_property": ["r²SCAN single point with band energies (5 atoms, 1,568 k-points, bands at 89 k-points, spin-polarised): 59 s on 4 vCPUs (AMD EPYC).", "r²SCAN single point with band energies, 2 runs (5 atoms, 1,568 k-points, spin-polarised): 18 s (bands at 264 k-points) and 20 s (bands at 320 k-points) on 16 vCPUs (AMD EPYC).", "BoltzTraP2, band interpolation and Boltzmann transport, 2 runs (5 atoms, 8 bands): 7 s (89 irreducible k-points) and 7 s (264 irreducible k-points) on 4 vCPUs (AMD EPYC).", "Together these used 15 vCPU-minutes."]}}